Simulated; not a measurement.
{"formula": "NaPbFeO4", "space_group": "Pmc2_1", "property": "Bader charges", "method": {"name": "r²SCAN+U (U = 2.5 eV on Fe), with Bader's analysis of the density", "program": "our DFT code", "known_error": "In our tests on over 100 crystals, our DFT code's and VASP's mean charges of an element differed by 0.01 e in the median, and by about 0.3 e at most, in perchlorates, where our DFT code's match a calculation with all the electrons."}, "notes": ["Sites are numbered by element in the order of the structure's list, and are given only where an element's atoms differ by 0.05 e or more.", "A Bader charge is not an oxidation state: in a salt it's usually smaller, and in an alloy it also counts how the atoms share the space.", "Our own script averages the atoms' charges, and gives any maximum of the density on a bond between two like atoms of a non-metal or metalloid to those atoms.", "The values leave out spin–orbit coupling.", "The remaining notes are on the crystal's structure and ground state.", "In our tests on oxides, the gap in r²SCAN with a U missed measured ones by 0.5 eV on average, and was about as often too wide as too narrow.", "r²SCAN+U can choose the wrong magnetic order, or give one to a crystal that really has none."], "values": {"mean_charges_e": {"Na": 0.88, "Pb": 2.08, "Fe": 1.92, "O": -1.22}, "charges_of_unlike_sites_e": {"O1": -1.25, "O2": -1.26, "O3": -1.23, "O4": -1.25, "O5": -1.19, "O6": -1.21, "O7": -1.2, "O8": -1.19}, "mean_basin_volumes_Å3": {"Na": 8.2, "Pb": 13.6, "Fe": 8.0, "O": 13.6}}, "structure": {"cell": {"a": 3.179, "b": 11.171, "c": 9.483}, "sites": [["Na", "2a", 0, 0.0957, 0], ["Na", "2b", 0.5, 0.3946, 0.4869], ["Pb", "2a", 0, 0.1417, 0.6772], ["Pb", "2a", 0, 0.3499, 0.161], ["Fe", "2b", 0.5, 0.1387, 0.3258], ["Fe", "2b", 0.5, 0.3678, 0.81], ["O", "2a", 0, 0.0338, 0.2742], ["O", "2a", 0, 0.2559, 0.365], ["O", "2a", 0, 0.3347, 0.6704], ["O", "2a", 0, 0.4065, 0.9431], ["O", "2b", 0.5, 0.0872, 0.5313], ["O", "2b", 0.5, 0.1879, 0.8289], ["O", "2b", 0.5, 0.2176, 0.1296], ["O", "2b", 0.5, 0.4665, 0.2316]], "relaxed_in": "r²SCAN+U (U = 2.5 eV on Fe)", "starting_structure": "a guess, made by putting other elements into another crystal's structure, and relaxing or resizing it with learned potentials"}, "ground_state": {"method": "r²SCAN+U", "program": "our DFT code", "energy_above_hull_meV_per_atom": 27, "magnetic_order": "antiferromagnetic"}, "run_times": {"this_property": ["Our DFT code, r²SCAN+U single point with Bader charges (56 atoms, 60 k-points, spin-polarised): 2.6 min on 16 vCPUs (Intel Xeon)."]}}